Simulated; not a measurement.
{"formula": "AgC4N3", "space_group": "Ima2", "property": "dielectric response", "method": {"name": "r²SCAN perturbation theory for the field, and r²SCAN+rVV10 finite displacements for the vibrations, at 0 K", "program": "dft", "known_error": "In our tests against measurements, in r²SCAN, electronic permittivities under 5, in transition metals' compounds, were typically 10% off (4 crystals), and static ones under 20 were 4% off (85, mostly measured at room temperature)."}, "notes": ["The indices and the reflectance, at normal incidence, hold well below the gap and above the vibrations, and the polarisability is by Clausius and Mossotti's relation. A single permittivity is a mean over directions, and the single index and the reflectance follow from the mean electronic permittivity. The principal indices are listed lowest first, and the birefringence is their spread.", "Tensors have x along a and y in the plane of a and b, and a Born tensor is that of the atom at its site's listed position, with a row for each direction of the field. An element's sites are numbered in the structure's order.", "The listed frequencies are harmonic, at Γ and transverse, with each degenerate set given once. Stability away from Γ wasn't calculated.", "The static permittivity is for a cell that keeps its shape, so it leaves out any part from a piezoelectric strain.", "The remaining notes are on the crystal's structure and ground state.", "The gap in r²SCAN+rVV10 is typically 20 to 30% too narrow, by our tests."], "caution": "Some of these results are doubtful; see the notes after them.", "values": {"static_permittivity": 5.77, "electronic_permittivity": 3.38, "ionic_permittivity": 2.38, "refractive_index": 1.84, "principal_refractive_indices": [1.627, 1.897, 1.975], "birefringence": 0.347, "reflectance_below_the_gap": 0.087, "electronic_polarisability_Å3_per_formula_unit": 12.5, "static_permittivity_tensor": [[7.27, 0, 0], [0, 4.59, 0], [0, 0, 5.43]], "electronic_permittivity_tensor": [[3.9, 0, 0], [0, 2.65, 0], [0, 0, 3.6]], "born_charges_e": [{"site": "Ag", "mean": 1.08, "tensor": [[1.3, 0, 0], [0, 0.87, -0.09], [0, -0.02, 1.08]]}, {"site": "C1", "mean": 0.67, "tensor": [[-0.21, 0, 0], [0, 0.66, -0.63], [0, -0.66, 1.57]]}, {"site": "C2", "mean": -0.91, "tensor": [[-1.32, 0, 0], [0, -0.44, 0.38], [0, 0.39, -0.96]]}, {"site": "C3", "mean": 0.8, "tensor": [[1.72, -0.55, 0.91], [-0.6, 0.36, -0.13], [0.85, -0.1, 0.32]]}, {"site": "N1", "mean": -0.7, "tensor": [[-0.45, 0, 0], [0, -0.63, -0.25], [0, -0.22, -1.0]]}, {"site": "N2", "mean": -0.88, "tensor": [[-1.37, -0.2, 0.3], [-0.34, -0.59, 0.05], [0.38, 0.08, -0.67]]}], "infrared_active_frequencies_cm-1": [41, 46, 53, 91, 91, 97, 115, 138, 139, 159, 179, 185, 195, 226, 249, 269, 398, 462, 469, 475, 567, 569, 616, 624, 627, 712, 716, 1272, 1272, 1280, 2228, 2237, 2242, 2298, 2299], "permittivity_that_each_adds": [0.16, 0.6, 0.52, 0.24, 0.3, 0.01, 0.11, 0.18, 0.0, 0.05, 0.0, 0.02, 0.06, 0.0, 0.03, 0.0, 0.0, 0.0, 0.0, 0.0, 0.01, 0.0, 0.0, 0.0, 0.0, 0.0, 0.0, 0.0, 0.0, 0.0, 0.03, 0.01, 0.01, 0.0, 0.0], "other_optical_frequencies_cm-1": [44, 67, 118, 181, 222, 401, 478, 621, 1280, 2223], "highest_polar_longitudinal_frequency_cm-1": 2299}, "structure": {"cell": {"a": 7.872, "b": 9.461, "c": 6.375}, "sites": [["Ag", "4b", 0.25, 0.1395, 0], ["C", "4b", 0.25, 0.5525, 0.0734], ["C", "4b", 0.25, 0.6247, 0.8824], ["C", "8c", 0.0955, 0.6599, 0.789], ["N", "4b", 0.25, 0.0053, 0.7337], ["N", "8c", 0.0355, 0.1892, 0.2169]], "relaxed_in": "r²SCAN+rVV10", "starting_structure": "a calculated one from the Materials Project"}, "ground_state": {"method": "r²SCAN+rVV10", "program": "dft", "energy_above_hull_meV_per_atom": 525, "magnetic_order": "none"}, "notes_on_the_results": {"notes": ["Light that passes straight through the layers has indices of 1.897 and 1.975, which differ by 0.078.", "For a field straight across the layers the static permittivity is 4.59. Of the 2.38 that the ions add to the mean permittivity, 0.60 comes from the vibration at 46 cm⁻¹ (kinetic energy 76% N and 20% C), 0.52 from that at 53 cm⁻¹ (67% Ag, 18% C and 15% N) and 0.30 from that at 91 cm⁻¹ (51% N, 25% Ag and 24% C). The lowest vibration that adds 0.1 or more is at 41 cm⁻¹ (93% Ag), and adds 0.16. The polar vibrations' mean frequency, weighted by what each adds and taken over inverse squares, is 60 cm⁻¹.", "The lowest optical vibration's kinetic energy is 93% Ag, and the highest one's 63% C and 37% N.", "The stiffness against its softest strain is too small, or too uncertain, to tell whether the structure is mechanically stable."]}, "run_times": {"this_property": ["r²SCAN+rVV10 finite-difference Γ-point phonons with their ground state (16 atoms, 45 k-points): 93 s on 16 vCPUs (Intel Xeon).", "r²SCAN DFPT permittivity and Born charges with their ground state (16 atoms, 45 k-points, further k-points of its own for the field's response): 31 s on 4 vCPUs (Intel Xeon 6975P-C).", "Together these used 27 vCPU-minutes."]}}